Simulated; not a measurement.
{"formula": "MgMnSe2", "space_group": "R-3m", "property": "relaxed structure and formation energy", "method": {"name": "r²SCAN", "program": "dft", "known_error": "On compounds other than oxides and halides in our tests, it missed measured formation enthalpies by 0.06 eV per atom and volumes by 1.6% on average. Its competing phases and elements may have used any of our builds. Put on one zero, their energies agreed within 0.13 meV per atom in nine of ten, but about one magnetic run in fifty ended in another state."}, "notes": ["A learned potential took the relaxation's first steps, and DFT finished it. No distortion of lower symmetry was looked for, except any that an order of spins or orbitals brings, so the crystal may be unstable against one.", "The hull is built from a list of measured and predicted phases of these elements, in the same method. Most of those were relaxed by a learned potential and then loosely by DFT, which in a few left the potential's cell as it was.", "In our tests the cohesive energies of 22 transition metals missed by 0.4 eV per atom on average, and a compound carries its elements' errors in proportion.", "The formation energy is relative to hcp Mg, antiferromagnetic δ-Mn (lower in r²SCAN than its usual form) and trigonal Se.", "Its gap is called direct or indirect in the zone of the magnetic cell, which is 4 times as large as the crystal's primitive cell and folds its bands.", "r²SCAN can choose the wrong magnetic order, or give one to a crystal that really has none."], "caution": "Some of these results are doubtful; see the notes after them.", "structure": {"cell": {"a": 3.865, "c": 18.921}, "sites": [["Mg", "3a", 0, 0, 0], ["Mn", "3b", 0, 0, 0.5], ["Se", "6c", 0, 0, 0.2495]], "relaxed_in": "r²SCAN", "before_relaxation": {"source": "a calculated one from the Alexandria database", "space_group": "R-3m", "cell": {"a": 3.879, "c": 18.983}, "sites": [["Mg", "3a", 0, 0, 0], ["Mn", "3b", 0, 0, 0.5], ["Se", "6c", 0, 0, 0.2488]]}}, "values": {"formation_energy_eV_per_atom": -1.169, "energy_above_hull_meV_per_atom": 37, "cohesive_energy_eV_per_atom": 3.67, "band_gap_eV": 1.92, "gap_is_direct": false, "least_direct_gap_eV": 1.94, "density_g_per_cm3": 4.83, "volume_Å3_per_atom": 20.4, "magnetic_order": "antiferromagnetic", "kind_of_order_is_decided_in_this_method": true, "net_moment_μB_per_formula_unit": 0.0, "dimensions_of_bonding": 3, "is_polar": false, "nearest_neighbours_Å": {"Mn–Se": 2.73, "Mg–Se": 2.74}, "neighbours": {"Mg": "6 Se at 2.74 Å [MgSe₆ octahedron]", "Mn": "6 Se at 2.73 Å [MnSe₆ octahedron]", "Se": "3 Mn at 2.73 Å and 3 Mg at 2.74 Å"}, "shortest_distances_of_other_pairs_Å": {"Mg–Mn": 3.86, "Mg–Mg": 3.87, "Mn–Mn": 3.87}, "lowest_mixture_of_other_formulas": [{"formula": "MgSe", "space_group": "P6_3mc", "share_of_atoms": 0.5, "formation_energy_eV_per_atom": -1.473, "structure_is_from": "the Materials Project"}, {"formula": "MnSe", "space_group": "F-43m", "share_of_atoms": 0.5, "formation_energy_eV_per_atom": -0.94, "structure_is_from": "the Materials Project"}], "energy_above_that_mixture_meV_per_atom": 37}, "notes_on_the_results": {"notes": ["Through its 6 Se, Mg shares edges with 6 Mg and 6 Mn, and corners with 6 Mn. Through its 6 Se, Mn shares edges with 6 Mg and 6 Mn, and corners with 6 Mg.", "Another structure of this formula, one built by analogy with a form of MgZnSe₂, in space group Pna2_1, lies 31 meV per atom below the crystal. That structure has a formation energy of −1.200 eV per atom and 26.0 Å³ per atom, and is listed with 16 atoms in its primitive cell. On its own mesh of k-points, that structure's gap is 2.9 eV in r²SCAN (a full calculation may find another magnetic order, and a gap that differs by about 1 eV).", "The MgSe in the mixture lies 11 meV per atom below a measured form, which is in space group Fm-3m (COD 9008673).", "The MnSe in the mixture lies 40 meV per atom below its usual form, which is in space group Fm-3m (COD 1541251).", "A non-collinear magnetic order, of which none was calculated, is likely to be lower.", "Without a U, the gap in r²SCAN of a compound with moments on an open d shell can be several times too narrow."]}, "run_times": {"relaxation_and_ground_state": ["The learned potential PET-OMat, first guess at the structure, which DFT may not use (4 atoms): 7 s on 4 vCPUs (Intel Xeon).", "r²SCAN single point, 11 runs (spin-polarised): from 6 s (4 atoms, 98 k-points, light settings) to 23 s (16 atoms, 32 k-points, light settings) on 4 vCPUs (Intel Xeon), summing to 2.0 min.", "r²SCAN single point, 2 runs (spin-polarised): 8 s (8 atoms, 256 k-points) and 31 s (16 atoms, 128 k-points) on 16 vCPUs.", "r²SCAN relaxation (4 atoms, 108 k-points, spin-polarised, 5 steps): 12 s on 4 vCPUs (Intel Xeon).", "r²SCAN single point with band energies, 4 runs (16 atoms, 128 k-points, spin-polarised): from 13 s (bands at 10 k-points) to 39 s (bands at 84 k-points) on 16 vCPUs, summing to 86 s.", "Together these used 43 vCPU-minutes."]}}